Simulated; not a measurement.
{"formula": "Hf6Al6N", "space_group": "Fd-3m", "property": "relaxed structure and formation energy", "method": {"name": "r²SCAN", "program": "dft", "known_error": "On alloys and other crystals with few anions or none in our tests, it missed measured formation enthalpies by 0.05 eV per atom and volumes by 1.5% on average. Its competing phases and elements may have used any of our builds. Put on one zero, their energies agreed within 0.13 meV per atom in nine of ten, but about one magnetic run in fifty ended in another state."}, "notes": ["A learned potential took the relaxation's first steps, and DFT finished it. No distortion of lower symmetry was looked for, except any that an order of spins or orbitals brings, so the crystal may be unstable against one.", "The values with spin–orbit coupling rest on a further run, with no atom moved. All the others leave it out.", "The hull is built from a list of measured and predicted phases of these elements, in the same method. Most of those were relaxed by a learned potential and then loosely by DFT, which in a few left the potential's cell as it was.", "In our tests the cohesive energies of 22 transition metals missed by 0.4 eV per atom on average, and a compound carries its elements' errors in proportion.", "The states at the Fermi level are averaged over about 0.1 eV.", "A label such as Al1 counts that element's sites, in the structure's order.", "The formation energy is relative to hcp Hf, fcc Al and N₂ molecules.", "Our list of phases has no other structure of this formula, so none was compared."], "values": {"formation_energy_eV_per_atom": -0.705, "energy_above_hull_meV_per_atom": 10, "cohesive_energy_eV_per_atom": 5.67, "band_gap_eV": 0.0, "states_at_fermi_level_per_eV_per_atom": 0.46, "unenhanced_sommerfeld_coefficient_mJ_per_K2_per_mol_of_atoms": 1.08, "density_g_per_cm3": 9.3, "volume_Å3_per_atom": 17.13, "magnetic_order": "none", "formation_energy_with_spin_orbit_eV_per_atom": -0.707, "band_gap_with_spin_orbit_eV": 0.0, "states_at_fermi_level_with_spin_orbit_per_eV_per_atom": 0.48, "dimensions_of_bonding": 3, "is_polar": false, "nearest_neighbours_Å": {"Hf–N": 2.29, "Al–Al": 2.65}, "neighbours": {"Hf": "1 N at 2.29 Å, 6 Al (2 at 2.82, 2 at 3.10 and 2 at 3.11 Å) and 8 Hf (4 at 3.20 and 4 at 3.24 Å)", "Al1": "6 Al at 2.65 Å and 6 Hf at 3.11 Å [icosahedron]", "Al2": "6 Al (3 at 2.65 and 3 at 2.97 Å) and 6 Hf (3 at 2.82 and 3 at 3.10 Å)", "N": "6 Hf at 2.29 Å [NHf₆ octahedron]"}, "lowest_mixture_of_other_formulas": [{"formula": "HfAl2", "space_group": "P6_3/mmc", "share_of_atoms": 0.415, "formation_energy_eV_per_atom": -0.512, "structure_is_from": "the Materials Project"}, {"formula": "Hf3AlN", "space_group": "Cmcm", "share_of_atoms": 0.385, "formation_energy_eV_per_atom": -1.051, "structure_is_from": "the Materials Project"}, {"formula": "Hf6Al7", "space_group": "R-3m", "share_of_atoms": 0.2, "formation_energy_eV_per_atom": -0.489, "structure_is_from": "Alexandria"}], "energy_above_that_mixture_meV_per_atom": 10}, "structure": {"origin_choice": 2, "cell": {"a": 12.122}, "sites": [["Hf", "48f", 0.4357, 0.125, 0.125], ["Al", "16c", 0, 0, 0], ["Al", "32e", 0.2116, 0.2116, 0.2116], ["N", "8b", 0.375, 0.375, 0.375]], "relaxed_in": "r²SCAN", "before_relaxation": {"source": "a guess, made by putting other elements into another crystal's structure, and relaxing or resizing it with learned potentials", "space_group": "Fd-3m", "origin_choice": 2, "cell": {"a": 12.094}, "sites": [["Hf", "48f", 0.4363, 0.125, 0.125], ["Al", "16c", 0, 0, 0], ["Al", "32e", 0.2098, 0.2098, 0.2098], ["N", "8b", 0.375, 0.375, 0.375]]}}, "notes_on_the_results": {"notes": ["The relaxed crystal is itself among the listed phases, one built by analogy with a form of Hf₆Zn₆N.", "No lower state came from starting with parallel spins."]}, "run_times": {"relaxation_and_ground_state": ["The learned potential PET-MAD, first guess at the structure, which DFT may not use (26 atoms): 11 s on 4 vCPUs (AMD EPYC).", "r²SCAN single point, 4 runs (26 atoms): from 15 s (4×4×4 k-mesh, light settings) to 27 s (4×4×4 k-mesh, spin-polarised, light settings) on 4 vCPUs (AMD EPYC), summing to 89 s.", "r²SCAN single point (26 atoms, 6×6×6 k-mesh): 11 s on 16 vCPUs (AMD EPYC).", "r²SCAN relaxation (26 atoms, 5×5×5 k-mesh, 5 steps): 14 s on 16 vCPUs (AMD EPYC).", "r²SCAN single point with band energies (26 atoms, 5×5×5 k-mesh, bands at 29 k-points): 15 s on 16 vCPUs (AMD EPYC).", "r²SCAN single point with density of states (26 atoms, 4×4×4 k-mesh, 8×8×8 k-mesh for the density of states): 15 s on 16 vCPUs (AMD EPYC).", "r²SCAN+SOC single point with density of states (26 atoms, 4×4×4 k-mesh, 8×8×8 k-mesh for the density of states): 42 s on 16 vCPUs (AMD EPYC).", "Together these used 33 vCPU-minutes."]}}